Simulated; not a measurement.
{"formula": "LiCdNp2O8", "space_group": "C2/m", "property": "band gap", "method": {"name": "HSE06, without phonons or spin–orbit coupling", "program": "dft", "known_error": "We have no test on such magnets, and in our tests on four magnetic dioxides of actinides HSE06 missed the measured gap by 0.3 eV on average."}, "notes": ["The least direct gap is taken within one spin.", "HSE06's band edges were sought on its k-mesh, at points where the ground state's bands lie at or near their edges, and where its own levels pointed to a narrower gap. So a place that symmetry doesn't fix is usually taken from those bands, and is only rough.", "HSE06 with spin–orbit coupling isn't set up here for magnets.", "Spin–orbit coupling, which is left out, splits a partly filled f shell, and may change this gap markedly.", "Coordinates of k are in the reciprocal axes of the conventional cell.", "The remaining notes are on the crystal's structure and ground state.", "A partly filled 5f shell has several states in r²SCAN, and a calculation can end in one that is up to 0.1 eV per atom above the lowest, with another gap and another ranking of the magnetic orders.", "The ground state's moments on neptunium are the spins alone, without the orbital moments that spin–orbit coupling brings. The real moments on neptunium, and their order, may be quite different, or they may vanish.", "r²SCAN can give a metal moments that are too large, or that the real one lacks, and can choose the wrong order."], "caution": "Some of these results are doubtful; see the notes after them.", "values": {"band_gap_eV": 2.31, "gap_type": "between opposite spins", "valence_top_at": "near k = (0.38, 0, −0.15)", "conduction_bottom_at": "zone-boundary point k = (1, 0, 0)", "least_direct_gap_eV": 2.38, "least_direct_gap_at": "near k = (0.44, 0.06, −0.09)", "band_gap_with_spin_orbit_eV": null, "sizes_of_the_largest_moments_within_atomic_spheres_μB": {"Np": 0.89}}, "structure": {"cell": {"a": 6.919, "b": 6.651, "c": 6.955, "beta": 92.33}, "sites": [["Li", "2a", 0, 0, 0], ["Cd", "2c", 0, 0, 0.5], ["Np", "4i", 0.4987, 0, 0.2453], ["O", "4i", 0.3166, 0, 0.0123], ["O", "4i", 0.3183, 0, 0.5114], ["O", "8j", -0.0003, 0.2189, 0.757]], "relaxed_in": "r²SCAN", "starting_structure": "a calculated one from the Alexandria database"}, "ground_state": {"method": "r²SCAN", "program": "dft", "energy_above_hull_meV_per_atom": 51, "band_gap_eV": 0.0, "band_gap_with_spin_orbit_eV": 0.0, "magnetic_order": "ferromagnetic", "kind_of_order_is_decided_in_this_method": false}, "notes_on_the_results": {"notes": ["The valence top is in the majority spin, and the conduction bottom in the other.", "HSE06's state is the lower of two that were found with the d or f orbitals filled differently, by 33 meV per atom.", "The structure was relaxed as a metal's, since r²SCAN leaves it no gap.", "The remaining notes are on the crystal's structure and ground state.", "The magnetic order is undecided, since the lowest states are too close to rank with confidence.", "The ground state's Fermi level lies about 0.2 eV above a gap of about 0.6 eV, with 1 electron between them for every 12 atoms, and about 0.1 eV below a gap of about 0.8 eV, with 1 hole between them for every 12 atoms. r²SCAN puts the filled 5f levels of neptunium too high and the empty ones too low, which can close a gap, and then makes its magnetic order unreliable. Such salts are usually insulators, so the real crystal may well have a gap."]}, "run_times": {"this_property": ["HSE06 single point with band energies, 3 runs (12 atoms, 108 k-points, spin-polarised): from 2.7 min (bands at 4 k-points) to 10 min (bands at 14 k-points) on 16 vCPUs, summing to 18 min.", "PBEsol+U single point, 2 runs (12 atoms, 18 k-points, spin-polarised): 19 to 21 s each on 4 vCPUs (Intel Xeon).", "PBEsol+U search for the lowest filling of the orbitals (12 atoms, 18 k-points, spin-polarised, light settings): 1.8 min on 4 vCPUs (Intel Xeon).", "Together these used 4.8 vCPU-hours."]}}